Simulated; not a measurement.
{"title": "CH₃* + H* → CH₄(g), at the two atoms of the upper terrace's last dimer (Si–CH₃ and Si–H) on Si(001)-2×1 with rebonded SB steps", "sort": "recombinative desorption", "process": "epitaxy on Si from the vapour, or its doping, pretreatment or contamination", "equation": "CH₃* + H* → CH₄(g)", "surface": "Si(001)-2×1 with rebonded SB steps: a strip of the top layer, three dimers long, that repeats every eight surface spacings. The steps cross its dimer rows, and the lower terrace's first atoms are bonded to their edges. It is clean but for the reacting site. The site is the two atoms of the upper terrace's last dimer (Si and Si), of which the first bears CH₃ and the second H. In the equation, * marks a group on the surface.", "series": [{"series": "recombinative desorption, as the reaction changes (crystal: Si; face: (001)-2×1 with rebonded SB steps; cover of the other sites: none; site: the two atoms of the upper terrace's last dimer)", "what_changes": "the reaction", "here": "CH₃* + H* → CH₄(g), at the two atoms of the upper terrace's last dimer (Si–CH₃ and Si–H)"}, {"series": "recombinative desorption, as the site changes (reaction: CH₃* + H* → CH₄(g); crystal: Si; face: (001)-2×1 with rebonded SB steps; cover of the other sites: none)", "what_changes": "the site", "here": "at the two atoms of the upper terrace's last dimer (Si–CH₃ and Si–H)"}, {"series": "recombinative desorption, as the cover of the other sites changes (reaction: CH₃* + H* → CH₄(g); crystal: Si; face: (001)-2×1 with rebonded SB steps; at the two atoms of the upper terrace's last dimer (Si–CH₃ and Si–H))", "what_changes": "the cover of the other sites", "here": "none"}, {"series": "recombinative desorption, as the site's atoms change (reaction: CH₃* + H* → CH₄(g); crystal: Si; face: (001)-2×1 with rebonded SB steps; cover of the other sites: none; site: the two atoms of the upper terrace's last dimer)", "what_changes": "the site's atoms", "here": "at the two atoms of the upper terrace's last dimer (Si–CH₃ and Si–H)"}], "method": {"slab": "The slab has 7 atomic layers, and was built at the bulk's r²SCAN+rVV10 lattice constants. Its lowest two layers are held, as is the underside's ending of H. The top's reconstruction and cover were chosen, and weren't tested against others. For this record DFT relaxed all but the 128 held atoms of the slab's 273 (Si₂₀₄CH₆₈), in a periodic cell of 15.37 by 30.75 Å at 90° (4.73 nm²) that is 25 Å high.", "dft": "Plane-wave PAW DFT in our DFT code, with a cutoff of 510 eV (around which the plane waves fade out), the single k-point (0.25, 0.25), Gaussian smearing of 0.02 eV and a dipole correction. Each gas is one molecule in a box, at the same cutoff. Structures were converged on r²SCAN+rVV10's own forces, to 0.03 eV/Å unless a doubt says otherwise, by our optimiser, in which a learned potential only chooses the next point. Each energy is then a single point with a search for lower electronic states, magnetic ones included. The values in HSE06-D3(BJ), rev-vdW-DF2 and RPBE are such single points on r²SCAN+rVV10's structures, and not those methods' own minima or saddles. RPBE has no dispersion term, so can put a state that dispersion binds, as it does a large adsorbed molecule, far too high.", "search": "Paths were searched with the potential PET-MAD (PET-MAD-S 1.6, learned from r²SCAN without spin), with D3(BJ) added. From 2 choices of reacting atoms it relaxed 95 poses with the bonds half made, tried to climb from 2 of them to saddles, and drove the bonds from 10 other starts, and found 11 paths, repeats included. One of the lowest paths was then tried in DFT. Each saddle has a negative curvature in DFT, and was followed down on both sides. A lower path, or another reaction altogether, may exist.", "zero_point_terms": "They are harmonic, from the vibrations of 11 atoms at and around the reacting bonds, with all the others held. Each is for r²SCAN+rVV10's own states, and needn't suit a method whose value is between others.", "warnings": "The optimiser's points go through the program's interface for dynamics, which can warn of a trajectory's energy whenever the search jumps to an unrelated structure. A real change of electronic state at a given structure shows against its single point, and is then listed as a doubt."}, "known_errors": ["This sort of step missed our check against measurements. Against 6 measured barriers to the desorption of H₂ from Si, Ge and diamond, and of HCl and HBr from Ge, with zero-point terms added and the lowest of our mechanisms for each, r²SCAN+rVV10 was off by 0.33 eV on average (15% of their mean size), and too high in 4. On the same structures the error was 0.34 eV (15%) in HSE06-D3(BJ), 0.43 eV (19%) in rev-vdW-DF2, 0.49 eV (21%) in RPBE. Of 8 differences over 0.3 eV between those cases, r²SCAN+rVV10 had the right sign in 8, and was off by 0.63 eV (39%) on average. Most of the references rest on desorption peaks with an assumed prefactor, and are uncertain by about 15%. The largest misses, on diamond, are each for one mechanism. ", "In 94 random steps of this kind, a second search with two to four times the tries found a path more than 0.1 eV lower, or one with no barrier, in 6, where barriers averaged 1.0 eV. Six slower ones hadn't ended, and neither search can find a mechanism that wasn't among its routes.", "On our structures, mostly of non-metals, VASP's single points repeated 133 of r²SCAN+rVV10's barriers to 0.008 eV on average (1% of their mean size), and 159 reaction energies to 0.012 eV (1%). A finer k-mesh moved such values by under 0.01 eV on average (under 1%), and by 0.17 eV at most.", "Energies are electronic ones, extrapolated to no smearing, with no zero-point, thermal or entropy terms and no spin–orbit coupling. They hold for this slab and coverage, and the slab's size wasn't varied for this case."], "doubts": ["Some of these results are doubtful; see the notes after them."], "reacting_bonds": {"site_and_mechanism": "the two groups join and leave", "bonds_to_form": ["C270–H269"], "bonds_to_break": ["Si3–C270", "Si4–H269"], "pairs_that_the_search_drew_together": ["Si3–H269"]}, "outcome": "One saddle was found on the path.", "values": [{"quantity": "barrier", "definition": "The energy of the saddle less that of the surface before the step.", "eV": {"r²SCAN+rVV10": 2.83, "HSE06-D3(BJ)": 2.83, "rev-vdW-DF2": 2.66, "RPBE": 2.69}, "agreement": "The slab's 3 methods with dispersion span 0.17 eV, or 6% of r²SCAN+rVV10's value.", "zero_point_term_to_add_eV": {"r²SCAN+rVV10": -0.09}}, {"quantity": "reverse barrier", "definition": "The energy of the saddle less that of the path's end.", "eV": {"r²SCAN+rVV10": 1.14, "HSE06-D3(BJ)": 1.18, "rev-vdW-DF2": 1.16, "RPBE": 1.19}, "agreement": "The slab's 3 methods with dispersion span 0.04 eV, or 4% of r²SCAN+rVV10's value.", "zero_point_term_to_add_eV": {"r²SCAN+rVV10": -0.12}}, {"quantity": "reaction energy", "definition": "The energy of the products apart less that of the surface before the step. It's negative where the step releases energy. The surface after is the lowest of 3 relaxed forms.", "eV": {"r²SCAN+rVV10": 1.76, "HSE06-D3(BJ)": 1.76, "rev-vdW-DF2": 1.54, "RPBE": 1.26}, "agreement": "The slab's 3 methods with dispersion agree on the sign, and span 0.22 eV, or 12% of r²SCAN+rVV10's value. RPBE, without dispersion, has the same sign as r²SCAN+rVV10.", "zero_point_term_to_add_eV": {"r²SCAN+rVV10": 0.0}}, {"quantity": "reaction energy before anything leaves", "definition": "The energy of the path's end less that of the surface before the step.", "eV": {"r²SCAN+rVV10": 1.69, "HSE06-D3(BJ)": 1.65, "rev-vdW-DF2": 1.49, "RPBE": 1.5}, "agreement": "The slab's 3 methods with dispersion agree on the sign, and span 0.20 eV, or 12% of r²SCAN+rVV10's value. RPBE, without dispersion, has the same sign as r²SCAN+rVV10.", "zero_point_term_to_add_eV": {"r²SCAN+rVV10": 0.03}}, {"quantity": "desorption energy of what leaves", "definition": "The energy of the products apart less that of the path's end. It includes the surface's relaxation afterwards, and no barrier to it was searched for.", "eV": {"r²SCAN+rVV10": 0.07, "HSE06-D3(BJ)": 0.11, "rev-vdW-DF2": 0.05, "RPBE": -0.24}, "agreement": "The slab's 3 methods with dispersion agree on the sign, and span 0.06 eV. RPBE, without dispersion, has the opposite sign to r²SCAN+rVV10.", "zero_point_term_to_add_eV": {"r²SCAN+rVV10": -0.03}}], "rate_constants": {"about": "log₁₀ of rates in s⁻¹ over one saddle at one site, by harmonic transition-state theory. Each takes its method's energies, and r²SCAN+rVV10's quantum vibrations of the atoms that the zero-point terms cover, with those under 50 cm⁻¹ raised to that. The spread is that of the methods with dispersion. It isn't the whole error, since tunnelling, other paths, anharmonic motion and the other atoms' entropy are left out. None is given where a barrier is too low for the theory, or from a molecule that the method binds by under 3kT. They haven't been checked against measurements, and aren't rates of growth or etching.", "tables": [{"of": "From the surface before the step over the saddle.", "rates": [{"celsius": 400, "log10_per_second": {"r²SCAN+rVV10": -7.2, "HSE06-D3(BJ)": -7.2, "rev-vdW-DF2": -6.0, "RPBE": -6.2}, "spread_in_decades": 1.2}, {"celsius": 600, "log10_per_second": {"r²SCAN+rVV10": -2.5, "HSE06-D3(BJ)": -2.5, "rev-vdW-DF2": -1.5, "RPBE": -1.7}, "spread_in_decades": 1.0}, {"celsius": 800, "log10_per_second": {"r²SCAN+rVV10": 0.5, "HSE06-D3(BJ)": 0.5, "rev-vdW-DF2": 1.3, "RPBE": 1.2}, "spread_in_decades": 0.8}, {"celsius": 1000, "log10_per_second": {"r²SCAN+rVV10": 2.6, "HSE06-D3(BJ)": 2.6, "rev-vdW-DF2": 3.3, "RPBE": 3.1}, "spread_in_decades": 0.7}]}]}, "notes": ["HSE06-D3(BJ)'s values are less sure, since the program warned of the surface before the step, the saddle, the path's end and the surface after the step (dispersion reference change).", "In rev-vdW-DF2 the atoms' moments differ much from r²SCAN+rVV10's in the path's end.", "In RPBE the atoms' moments differ much from r²SCAN+rVV10's in the path's end."], "states": {"about": "All of these are r²SCAN+rVV10's, unless a key names another method. An atom's number is its place in the cell, and a bonded neighbour is any atom within about 1.3 times the sum of the covalent radii, which at a saddle can be a mere contact. Energies count from the surface before the step, with any arriving gas far away. An imaginary wavenumber is from DFT's curvature along a direction that the optimiser's model gave, so its size is a lower limit. Stiff vibrations are the harmonic ones above 1300 cm⁻¹, of the atoms around the reacting bonds alone. Bader's charges are left out where their basins were doubtful, and on a slab with covalent bonds between like atoms, where their signs can mislead. Löwdin's are on another scale, and are too positive by the electrons that their orbitals miss, as their mean shows. Atoms' moments are Hirshfeld's. A slab's gap and edges are those of the whole thin slab at its k-points, surface states and underside included, so they aren't the material's own. Those points omit Γ, so they can overstate even the slab's gap, and serve only to compare states. Where a molecule has no bound empty level, its LUMO is a state of its box. The dipole is the whole cell's, and is positive where its positive end is on top.", "in_order": [{"state": "the surface before the step", "is": "a minimum", "energy_eV": 0.0, "lengths_Å": {"C270–H269": 3.59, "Si3–C270": 1.88, "Si4–H269": 1.49, "Si3–H269": 3.21}, "stiff_vibrations_per_cm": [1445, 1446, 2148, 3023, 3107, 3112], "bonded_neighbours_Å": {"Si3": "C270 1.88, Si4 2.42, Si27 2.43, Si31 2.47", "Si4": "H269 1.49, Si28 2.42, Si3 2.42, Si32 2.44", "H269": "Si4 1.49", "C270": "H272 1.09, H271 1.09, H273 1.09, Si3 1.88"}, "loewdin_charges_e": {"Si3": 0.39, "Si4": 0.15, "H269": -0.04, "C270": -0.73, "mean of all atoms": 0.04}, "gap_eV": {"r²SCAN+rVV10": 0.39, "HSE06-D3(BJ)": 0.67}, "band_edges_from_the_vacuum_eV": {"r²SCAN+rVV10": {"highest_filled": -4.96, "lowest_empty": -4.57}, "HSE06-D3(BJ)": {"highest_filled": -5.07, "lowest_empty": -4.4}}, "dipole_e_Å": -0.14}, {"state": "the path's start", "is": "a minimum", "energy_eV": 0.0, "lengths_Å": {"C270–H269": 3.61, "Si3–C270": 1.88, "Si4–H269": 1.49, "Si3–H269": 3.22}}, {"state": "the saddle", "is": "a saddle", "energy_eV": 2.83, "lengths_Å": {"C270–H269": 1.37, "Si3–C270": 2.14, "Si4–H269": 2.02, "Si3–H269": 1.73}, "angles_deg": {"Si3–C270–H269": 54, "Si4–H269–C270": 165}, "imaginary_wavenumber_per_cm": 1208, "stiff_vibrations_per_cm": [1431, 1444, 1512, 2992, 3078, 3143], "bonded_neighbours_Å": {"Si3": "H269 1.73, C270 2.14, Si4 2.39, Si27 2.43, Si31 2.47", "Si4": "Si3 2.39, Si32 2.44, Si28 2.45", "H269": "C270 1.37, Si3 1.73", "C270": "H271 1.09, H273 1.09, H272 1.10, H269 1.37, Si3 2.14"}, "loewdin_charges_e": {"Si3": 0.36, "Si4": -0.17, "H269": 0.2, "C270": -0.67, "mean of all atoms": 0.04}, "gap_eV": {"r²SCAN+rVV10": 0.38, "HSE06-D3(BJ)": 0.66}, "dipole_e_Å": 0.0}, {"state": "the path's end", "is": "a minimum", "energy_eV": 1.69, "lengths_Å": {"C270–H269": 1.09, "Si3–C270": 3.86, "Si4–H269": 5.22, "Si3–H269": 3.72}, "bonded_neighbours_Å": {"Si3": "Si4 2.25, Si27 2.37, Si31 2.40", "Si4": "Si3 2.25, Si28 2.40, Si32 2.40", "H269": "C270 1.09", "C270": "H269 1.09, H273 1.09, H271 1.09, H272 1.09"}, "loewdin_charges_e": {"Si3": 0.08, "Si4": 0.01, "H269": 0.21, "C270": -0.64, "mean of all atoms": 0.04}, "moments_muB": {"cell": 0.0, "Si8": -0.17, "Si23": -0.17, "Si7": 0.14, "Si4": 0.14}, "gap_eV": {"r²SCAN+rVV10": 0.31, "HSE06-D3(BJ)": 0.56}, "dipole_e_Å": -0.29}, {"state": "the surface after the step", "is": "a minimum", "bonded_neighbours_Å": {"Si3": "Si4 2.31, Si27 2.35, Si31 2.43, Si59 2.86", "Si4": "Si3 2.31, Si28 2.44, Si32 2.46"}, "loewdin_charges_e": {"Si3": 0.18, "Si4": -0.09, "mean of all atoms": 0.04}, "gap_eV": {"r²SCAN+rVV10": 0.39, "HSE06-D3(BJ)": 0.66}, "band_edges_from_the_vacuum_eV": {"r²SCAN+rVV10": {"highest_filled": -5.05, "lowest_empty": -4.66}, "HSE06-D3(BJ)": {"highest_filled": -5.15, "lowest_empty": -4.49}}, "dipole_e_Å": -0.38, "other_bonds_since_the_reactants": "Si1–Si57, Si3–Si59, Si9–Si69 and Si11–Si71 formed, and Si2–Si57, Si10–Si69 and Si12–Si71 parted"}, {"state": "the leaving gas", "is": "a molecule of CH₄", "lengths_Å": {"C270–H269": 1.09}, "bonded_neighbours_Å": {"H269": "C270 1.09", "C270": "H272 1.09, H271 1.09, H269 1.09, H273 1.09"}, "loewdin_charges_e": {"H269": 0.21, "C270": -0.65, "mean of all atoms": 0.04}, "homo_lumo_gap_eV": {"r²SCAN+rVV10": 9.74, "HSE06-D3(BJ)": 10.18}}]}, "structures": {"about": "Positions in Å of the reacting groups and the atoms that hold them, with the vacuum along +z. The slab is periodic in its plane, so two bonded atoms may be printed a cell apart. The minima and saddles are r²SCAN+rVV10's.", "the path's start": "Si3 8.39 15.01 14.97; Si4 10.82 14.98 14.91; Si27 7.75 13.15 13.54; Si28 11.45 13.05 13.59; Si31 7.80 17.11 13.81; Si32 11.42 17.07 13.82; H269 11.32 15.01 16.32; C270 7.74 15.01 16.74; H271 8.05 15.92 17.25; H272 6.65 14.96 16.74; H273 8.12 14.15 17.29", "the saddle": "Si3 8.55 15.05 14.70; Si4 10.91 14.97 15.03; Si27 7.74 13.06 13.54; Si28 11.45 13.06 13.60; Si31 7.78 17.22 13.79; Si32 11.43 17.04 13.85; H269 9.31 15.04 16.25; C270 8.04 15.12 16.77; H271 8.14 16.10 17.23; H272 7.00 14.96 16.49; H273 8.30 14.32 17.48", "the path's end": "Si3 8.58 15.05 14.53; Si4 10.82 15.03 14.69; Si27 7.72 13.05 13.56; Si28 11.48 13.01 13.58; Si31 7.77 17.19 13.82; Si32 11.43 17.19 13.84; H269 6.49 15.64 17.54; C270 5.63 15.81 16.90; H271 5.64 16.84 16.55; H272 5.68 15.14 16.04; H273 4.71 15.62 17.45"}, "notes_on_the_results": {"doubts": ["Each slab's structure was made without spin, and wasn't made again where a single point found a lower state, to keep the steps buckled. ", "By the surface after the step, Si1–Si57, Si9–Si69 and Si11–Si71 formed, and Si2–Si57, Si10–Si69 and Si12–Si71 parted too. The equation doesn't show that, and the energies include it."]}, "run_times": ["relaxations with the learned potential PET-MAD and D3(BJ) (273 atoms): 105 s on 8 vCPUs (Intel Xeon).", "r²SCAN+rVV10 relaxation in our DFT code, with the learned potential PET-MAD choosing the steps, 6 runs (268 to 273 atoms): 628 to 2,400 s each on 16 vCPUs (AMD EPYC, Intel Xeon).", "a run of our DFT code that needed more memory, 12 runs (268 to 273 atoms): 170 to 1,276 s each on 16 vCPUs (AMD EPYC, Intel Xeon).", "r²SCAN+rVV10 single point in our DFT code, with a search for lower electronic states, 10 runs (268 to 273 atoms): 712 to 3,525 s each on 32 vCPUs (AMD EPYC, AMD EPYC 9755, Intel Xeon).", "search for the step's paths with the learned potential PET-MAD and D3(BJ) (273 atoms): 6,048 s on 16 vCPUs (AMD EPYC).", "r²SCAN+rVV10 search for saddles and their ends in our DFT code, with the learned potential PET-MAD choosing the steps (273 atoms): 1,772 s on 16 vCPUs (AMD EPYC).", "r²SCAN+rVV10 relaxation of a molecule in our DFT code, with the learned potential PET-MAD choosing the steps (5 atoms): 63 s on 8 vCPUs (Intel Xeon).", "r²SCAN+rVV10 single point of a molecule in our DFT code, with a search for lower electronic states (5 atoms): 23 s on 8 vCPUs (AMD EPYC).", "rev-vdW-DF2 single point of a molecule in our DFT code, with a search for lower electronic states (5 atoms): 13 s on 8 vCPUs (AMD EPYC).", "RPBE single point of a molecule in our DFT code, with a search for lower electronic states (5 atoms): 33 s on 8 vCPUs (Intel Xeon).", "HSE06-D3(BJ) single point of a molecule in our DFT code, with a search for lower electronic states (5 atoms): 42 s on 8 vCPUs (AMD EPYC 9755).", "rev-vdW-DF2 single point in our DFT code, with a search for lower electronic states (273 atoms): 654 s on 32 vCPUs (Intel Xeon).", "RPBE single point in our DFT code, with a search for lower electronic states (273 atoms): 465 s on 16 vCPUs (AMD EPYC).", "HSE06-D3(BJ) single point in our DFT code, with a search for lower electronic states (273 atoms): 79 s on one H100.", "rev-vdW-DF2 single points on 3 structures in our DFT code, with a search for lower electronic states (273 atoms): 782 s on 32 vCPUs (AMD EPYC).", "RPBE single points on 3 structures in our DFT code, with a search for lower electronic states (273 atoms): 3,728 s on 16 vCPUs (Intel Xeon).", "HSE06-D3(BJ) single points on 3 structures in our DFT code, with a search for lower electronic states (273 atoms): 227 s on one H100.", "r²SCAN+rVV10 force constants by finite differences in our DFT code, 4 runs (268 to 273 atoms): 1,797 to 8,667 s each on 16 vCPUs (AMD EPYC, Intel Xeon).", "r²SCAN+rVV10 force constants by finite differences in our DFT code (5 atoms): 226 s on 8 vCPUs (Intel Xeon)."]}